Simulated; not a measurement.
{"formula": "Y3Ir3Si2", "space_group": "Pnma", "property": "Mössbauer parameters", "of": {"nucleus": "193Ir"}, "method": {"name": "r²SCAN", "program": "dft", "known_error": "These runs use's own PAW data, which differ from the ground state's."}, "notes": ["Spin–orbit coupling is left out, which can move the gradients at and beside Ir. In our tests it moved some heavy elements' by next to nothing, and Bi's in Bi₂Se₃ by over half."], "values": {"sites": {"Ir1": {"isomer_shift_mm_per_s": 1.69, "quadrupole_splitting_mm_per_s": -6.28, "Vzz_1e21_V_per_m2": -37.2, "asymmetry": 0.77, "Vzz_axis": "along b"}, "Ir2": {"isomer_shift_mm_per_s": 0.82, "quadrupole_splitting_mm_per_s": 3.22, "Vzz_1e21_V_per_m2": 19.2, "asymmetry": 0.74, "Vzz_axis": "at 78° to its shortest bond (to Si)"}}, "mean_isomer_shift_mm_per_s": 1.11}, "structure": {"cell": {"a": 7.557, "b": 14.709, "c": 5.537}, "sites": [["Y", "4c", 0.1717, 0.25, 0.0971], ["Y", "8d", 0.0269, 0.1078, 0.6325], ["Ir", "4c", 0.3219, 0.25, 0.5819], ["Ir", "8d", 0.1669, 0.0401, 0.1024], ["Si", "8d", 0.1251, 0.602, 0.8777]], "relaxed_in": "r²SCAN", "starting_structure": "a calculated one from the Alexandria database"}, "ground_state": {"method": "r²SCAN", "program": "dft", "energy_above_hull_meV_per_atom": 0, "magnetic_order": "none"}, "notes_on_the_results": {"notes": ["The parameters are for atoms at rest. Velocities are for the γ ray of 73 keV. The splitting has the sign of eQVzz, for the ground level's tabulated quadrupole moment Q of +751 mb (Stone, IAEA, INDC(NDS)-0833, 2021). A site's number counts its element's sites in the structure's order.", "By Löwdin's projections in the DFT code, Ir1's d orbitals hold 8.17 electrons, and dxy + dx²−y² − (dxz + dyz)/2 − dz² is +0.10, with z along the axis of Vzz; Ir2's d orbitals hold 8.15 electrons, and dxy + dx²−y² − (dxz + dyz)/2 − dz² is −0.20, with z along the axis of Vzz. These counts move charge from anions to cations, so they compare only between sites with like neighbours, and to about 0.03 electron. A positive imbalance makes Vzz more positive, but uneven p orbitals, which aren't counted, often outweigh it.", "The isomer shift is against Ir metal, from the density at the nucleus by a straight line that is fitted to the measured shifts of 7 sites. So few sites make the known error itself unsure, and five of them are complex ions, which we calculated in salts of our own choice."]}, "run_times": {"this_property": ["r²SCAN single point with electric field gradients (32 atoms, 180 k-points): 5.5 min on 4 vCPUs (Intel Xeon).", "r²SCAN single point with electric field gradients on a coarser k-mesh as a check (32 atoms, 80 k-points): 72 s on 4 vCPUs (Intel Xeon).", "r²SCAN single point (32 atoms, 168 k-points): 71 s on 16 vCPUs (Intel Xeon).", "Together these used 46 vCPU-minutes."]}}